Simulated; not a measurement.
{"formula": "BaPd2Bi2", "space_group": "P2_1/m", "property": "plasma frequency and Fermi velocity", "method": {"name": "r²SCAN+rVV10", "program": "The DFT code and BoltzTraP2 26.3.1", "known_error": "In our tests on 28 metals, its plasma frequencies missed the measured ones by 13% in the median and were mostly too high, most of all in the magnets Fe and FeSn, at 1.7 and 2.6 times the measured."}, "notes": ["BoltzTraP2 interpolated the bands from 4550 irreducible k-points. The sums over the Fermi surface are at 300 K, without spin–orbit coupling. The plasma frequency is Drude's, unscreened. All electrons are taken to have one mean free path λ, which isn't calculated. Correlations that make electrons heavier are left out."], "caution": "The crystal's structure or ground state is in some doubt; see the notes after the results.", "structure": {"cell": {"a": 4.945, "b": 4.861, "c": 10.833, "beta": 91.46}, "sites": [["Ba", "2e", 0.2395, 0.25, 0.2417], ["Pd", "2e", 0.2513, 0.25, 0.6252], ["Pd", "2e", 0.8065, 0.25, 0.0006], ["Bi", "2e", 0.2881, 0.25, 0.8807], ["Bi", "2e", 0.7469, 0.25, 0.5016]], "relaxed_in": "r²SCAN+rVV10", "starting_structure": "a calculated one from the Materials Project"}, "values": {"plasma_frequency_eV": 3.94, "rms_fermi_velocity_1e5_m_per_s": 5.6, "resistivity_times_mean_free_path_1e-16_ohm_m2": 18.9, "lowest_plasma_frequency_eV": 2.34, "highest_plasma_frequency_eV": 4.58, "resistivity_times_mean_free_path_along_best_axis_1e-16_ohm_m2": 14.4, "resistivity_times_mean_free_path_along_worst_axis_1e-16_ohm_m2": 47.5}, "ground_state": {"method": "r²SCAN+rVV10", "program": "dft", "energy_above_hull_meV_per_atom": 0, "magnetic_order": "none"}, "notes_on_the_results": {"notes": ["The plasma frequency is 4.58 eV at 3° from the normal to the bc plane, 4.48 along b and 2.34 at 3° from c, with a root mean square of 3.94.", "The resistivity times λ is 14.4 × 10⁻¹⁶ Ω m² at 3° from the normal to the bc plane, 14.7 along b and 47.5 at 3° from c, with a harmonic mean of 18.9.", "The remaining notes are on the crystal's structure and ground state.", "Only estimates put some other structures of this formula higher, so one may still be lower. They rest partly on a stored DFT result in the DFT code's r²SCAN, shifted by a fit to the scale of the DFT code's r²SCAN+rVV10, and partly on a structure that a learned potential relaxed, and DFT didn't."]}, "run_times": {"this_property": ["r²SCAN+rVV10 single point with band energies, 13 runs (10 atoms, 168 k-points): from 11 s (bands at 88 k-points) to 43 s (bands at 1,138 k-points) on 16 vCPUs (AMD EPYC), summing to 6.0 min.", "BoltzTraP2, band interpolation and Boltzmann transport, 4 runs (10 atoms, 6 bands): from 4 s (88 irreducible k-points) to 12 s (1,580 irreducible k-points) on 4 vCPUs (AMD EPYC), summing to 26 s.", "BoltzTraP2, band interpolation and Boltzmann transport (10 atoms, 6 bands, 4,550 irreducible k-points): 53 s on 32 vCPUs (AMD EPYC).", "Together these used 2.1 vCPU-hours."]}}